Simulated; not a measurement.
{"formula": "CaYMn2O6", "space_group": "Pmc2_1", "property": "plasma frequency and Fermi velocity", "method": {"name": "r²SCAN+U (U = 1.7 eV on Mn)", "program": "The DFT code and BoltzTraP2 26.3.1", "known_error": "In our tests on 28 metals, its plasma frequencies missed the measured ones by 13% in the median and were mostly too high, most of all in the magnets Fe and FeSn, at 1.7 and 2.6 times the measured."}, "notes": ["BoltzTraP2 interpolated the bands from 420 irreducible k-points. The sums over the Fermi surface are at 300 K, without spin–orbit coupling. The plasma frequency is Drude's, unscreened. All electrons are taken to have one mean free path λ, which isn't calculated. Correlations that make electrons heavier are left out.", "These figures depend on the U, and this method can leave a real Mott insulator metallic.", "These are the figures of the magnetic order that is given, and can change much with that order.", "The remaining notes are on the crystal's structure and ground state.", "r²SCAN+U can choose the wrong magnetic order, or give one to a crystal that really has none."], "caution": "The crystal's structure or ground state is in some doubt; see the notes after the results.", "structure": {"cell": {"a": 7.507, "b": 5.287, "c": 5.452}, "sites": [["Ca", "2a", 0, 0.2393, 0], ["Y", "2b", 0.5, 0.2626, 0.1098], ["Mn", "4c", 0.2469, 0.2469, 0.5511], ["O", "2a", 0, 0.3301, 0.5741], ["O", "2b", 0.5, 0.1592, 0.5253], ["O", "4c", 0.2154, 0.0517, 0.2497], ["O", "4c", 0.3035, 0.4579, 0.8424]], "relaxed_in": "r²SCAN+U (U = 1.7 eV on Mn)", "starting_structure": "a guess, made by putting other elements into another crystal's structure, and relaxing or resizing it with learned potentials"}, "values": {"plasma_frequency_eV": 2.52, "rms_fermi_velocity_1e5_m_per_s": 4.21, "resistivity_times_mean_free_path_1e-16_ohm_m2": 35.3, "lowest_plasma_frequency_eV": 2.35, "highest_plasma_frequency_eV": 2.68, "resistivity_times_mean_free_path_along_best_axis_1e-16_ohm_m2": 31.1, "resistivity_times_mean_free_path_along_worst_axis_1e-16_ohm_m2": 40.6, "spin_polarisation_of_current_percent": 100}, "ground_state": {"method": "r²SCAN+U", "program": "dft", "energy_above_hull_meV_per_atom": 0, "magnetic_order": "ferromagnetic"}, "notes_on_the_results": {"notes": ["The plasma frequency is 2.68 eV along c, 2.52 along b and 2.35 along a, with a root mean square of 2.52.", "The resistivity times λ is 31.1 × 10⁻¹⁶ Ω m² along c, 35.4 along b and 40.6 along a, with a harmonic mean of 35.3.", "The mean plasma frequency is 2.52 eV for the majority spin and 0.00 eV for the minority spin, which add in squares. In these sums the two spins have 0.15 and 0.00 states per eV and atom. With one relaxation time, the current's spin polarisation is 100%, in favour of the majority spin.", "The remaining notes are on the crystal's structure and ground state.", "The crystal comes out as a metal with its U, which suits insulators: a U favours moments, and an order of charges or orbitals that would open a gap can be missed."]}, "run_times": {"this_property": ["r²SCAN+U single point with band energies, 5 runs (20 atoms, 400 k-points, spin-polarised): from 61 s (bands at 175 k-points) to 1.9 min (bands at 320 k-points) on 16 vCPUs, summing to 7.3 min.", "BoltzTraP2, band interpolation and Boltzmann transport, 3 runs (20 atoms, 4 bands): from 3 s (72 irreducible k-points) to 4 s (420 irreducible k-points) on 4 vCPUs (Intel Xeon), summing to 10 s.", "Together these used 2.0 vCPU-hours."]}}